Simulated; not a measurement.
{"material": "amorphous Si₇₈Zn₂₂ oxide", "family": "silicate glasses and oxynitrides", "design": {"base": "Si", "second": "Zn", "second_percent": 22, "third": null, "third_percent": 0, "fourth": null, "fourth_percent": 0, "nitrogen": 0}, "nominal_atomic_percent": {"O": 64.03, "Si": 28.06, "Zn": 7.91}, "method": "The learned potential PET-MAD-S 1.6 cooled 6 melts of about 100 atoms (starting temperature 3800 to 4500 K) at 83 to 99 K/ps, with its pressure corrected to DFT's, to 45% of their starting temperature, and then to 300 K in a few ps. r²SCAN+rVV10 then relaxed each glass's atoms and volume at 0 K. Springs kept the hot anions from pairing. So fast a quench leaves more disorder than a real glass has, and the composition may really crystallise or unmix. VASP then calculated the cells in r²SCAN+rVV10 at one k-point, without spin. A cell counts as relaxed if no force is over 0.15 eV/Å. A learned potential proposes how the ions follow a strain or a field, and directions in which it slides are pinned. That can leave one cell's modulus a fifth too high. The moduli are Voigt's averages, an upper bound. Neighbours are counted within 1.32 times the cation's usual distance to its three nearest anions, and their means are over the cations. The mean bond length averages each kind of bond's median. The formation energy is from the elements' crystals and molecules, whose runs had their own cutoff and k-meshes, with no correction. The electrons' responses are plain r²SCAN's. The spectrum is of independent electrons on a finer mesh, with the empty bands raised by HSE06's shift. Tauc's line is fitted where α is 30,000 to 200,000 per cm, and no gap is given where it ends well below the cells' lowest transitions. The index is at 633 nm, from ε∞ in a finite field, with that spectrum's dispersion.", "check_against_measurements": {"summary": "Against measurements on dense films and bulk glasses of oxides and oxynitrides, this method's mean error, and its root-mean-square error in a change, were: density 1% low and 5% (45 cases); Young's modulus 18% low and 21% (29 cases); index 1% high and 3% (34 cases); dielectric constant κ 3% low and 37% (76 cases); Tauc gap 13% low and 23% (31 cases, and 1 with no value). Over amorphous materials of all sorts, they were 1% high and 2% for 50 bond lengths, and 1% high and 13% for 53 coordination numbers. No formation energy or thermal conductivity was compared.", "properties": {"density": {"bar": "met", "least_change_taken_as_resolved": "12%"}, "Young's modulus": {"bar": "missed, with an error in a change of 21% (23% among films), against a bar of 11% and 64% for predicting no change", "least_change_taken_as_resolved": "26%"}, "refractive index": {"bar": "missed, with an error in a change of 4.1% among films, against a bar of 3.5% and 19% for predicting no change", "least_change_taken_as_resolved": "7%"}, "dielectric constant κ": {"bar": "missed, with an error in a change of 37% (45% among films), against a bar of 15% and 90% for predicting no change", "least_change_taken_as_resolved": "45%"}, "Tauc gap": {"bar": "missed, with an error in a change of 23%, against a bar of 9% and 39% for predicting no change", "least_change_taken_as_resolved": "26%"}, "mean bond length": {"bar": "missed, with an error in a change of 2.7% among films, against a bar of 2% and 22% for predicting no change", "least_change_taken_as_resolved": "4%"}, "mean coordination number": {"bar": "missed, with an error in a change of 13% (15% among films), against a bar of 10% and 69% for predicting no change", "least_change_taken_as_resolved": "17%"}}}, "density_g_per_cm3": {"mean": 2.605, "standard_error": 0.046, "cells": 6}, "youngs_modulus_gpa": {"mean": 57.728, "standard_error": 2.815, "cells": 6}, "refractive_index": {"mean": 1.522, "standard_error": 0.013, "cells": 4}, "static_dielectric_constant": {"mean": 5.007, "standard_error": 0.216, "cells": 4}, "tauc_gap_ev": {"mean": 5.053, "standard_error": 0.102, "cells": 4}, "mean_coordination": {"mean": 3.94, "standard_error": 0.009, "cells": 6}, "mean_bond_length_angstrom": {"mean": 1.692, "standard_error": 0.001, "cells": 6}, "formation_energy_ev_per_atom": {"mean": -2.712, "standard_error": 0.005, "cells": 6}, "reuss_lower_bound_on_youngs_modulus_gpa": 48.663, "neighbours": {"O": {"Si": {"number": 1.75, "median_distance_angstrom": 1.621}, "Zn": {"number": 0.466, "median_distance_angstrom": 1.957}}, "Si": {"O": {"number": 4.0, "median_distance_angstrom": 1.621}}, "Zn": {"O": {"number": 3.729, "median_distance_angstrom": 1.957}}}, "spectrum": {"note": "Near and below the gap it includes the defect states that so fast a quench leaves.", "photon_energy_ev": [4.1, 4.6, 5.1, 5.6, 6.1, 6.6, 7.1, 7.6, 8.1], "epsilon_2": [0.0, 0.001, 0.008, 0.026, 0.102, 0.187, 0.27, 0.364, 0.466]}, "notes_on_the_results": {"remarks": ["HSE06's highest filled and lowest empty levels at Γ, which may be a defect's, lie 4.66, 5.14, 4.75, 5.37 eV apart in the cells. It puts the six levels on each side of the gap 1.30 eV further apart, on average, than r²SCAN does.", "Tauc's line is fitted to the cells' mean r²SCAN spectrum of independent electrons, raised by that much, where α is 30,000 to 200,000 cm⁻¹. α first reaches 10,000 cm⁻¹ at 5.85 eV and 100,000 cm⁻¹ at 7.90 eV.", "The cells' own indices are 1.541, 1.490, 1.514, 1.545, and those cells' mean density is 2.648 g/cm³."]}, "run_times": ["melt and quench on the learned potential PET-MAD-S 1.6 (with VASP's single points, to correct its pressure), 6 runs (100 atoms): 5,535 to 5,880 s each on 4 vCPUs (AMD EPYC).", "r²SCAN+rVV10 relaxation in VASP, 6 runs (100 atoms): 511 to 3,012 s each on 16 vCPUs (AMD EPYC).", "r²SCAN response to a field in VASP, 4 runs (100 atoms): 1,295 to 1,739 s each on 16 vCPUs (AMD EPYC).", "r²SCAN response to a field in VASP (again, by damped steps, as the Born charges had missed their sum rule), 3 runs (100 atoms): 1,058 to 1,647 s each on 16 vCPUs (AMD EPYC, Intel Xeon).", "r²SCAN+rVV10 force constants in VASP, 4 runs (100 atoms): 1,351 to 2,055 s each on 16 vCPUs (AMD EPYC, Intel Xeon).", "r²SCAN+rVV10 elastic constants in VASP, 6 runs (100 atoms): 1,616 to 2,989 s each on 16 vCPUs (AMD EPYC).", "HSE06 levels in VASP, 4 runs (100 atoms): 176 to 262 s each on 16 vCPUs (AMD EPYC, Intel Xeon).", "r²SCAN optical spectrum in VASP, 4 runs (100 atoms): 420 to 949 s each on 16 vCPUs (AMD EPYC, Intel Xeon)."]}